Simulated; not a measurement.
{"property": "core-level binding energies and their shifts (XPS)", "surface": "GaN(10-10), with one NH₂ on each top Ga and one H on each top N", "species": "What this step leaves on the surface.", "step": "First ligand exchange, on GaN(10-10), with one NH₂ on each top Ga and one H on each top N: SiMe₃(NMe₂) binds at N–H and loses NMe₂ as HNMe₂", "equation": "N–H* + SiMe₃(NMe₂) → N–SiMe₃* + HNMe₂", "notation": "A star marks what is bound to the surface. Me is methyl and NMe₂ is dimethylamido.", "molecules": ["SiMe₃(NMe₂), (dimethylamino)trimethylsilane (DMATMS)", "HNMe₂, dimethylamine"], "structure_from": "r²SCAN+rVV10 in our DFT code relaxed it, after a search with a learned potential. In that functional the step's energy is -0.26 eV, where a negative one is downhill. That doesn't show that the step occurs, and the product may have lower forms.", "series": ["Core levels after a step on several surfaces: SiMe₃(NMe₂) binds at X–H and loses NMe₂ as HNMe₂, changing the surface"], "slab": "The slab was cut from the bulk crystal, with 4 bilayers and the same ending on its back. That and the lowest 2 bilayers are held. The best arrangements from annealing with the learned potential PET-MAD-S were at most 0.01 eV lower in DFT. Here its cell has 48 Ga, 60 N, 44 H, Si and 3 C in all, on 0.99 nm², which makes 1.01 of the added species per nm².", "definition": "A binding energy is the energy that takes one electron out of that atom's core shell, with the other electrons relaxed and the nuclei held, as in the main line of an X-ray photoelectron spectrum (XPS). It counts from the clean face's vacuum level, with the substrate's own lines held where they are on the clean face, as spectra are aligned in practice. A measured spectrum counts from the sample's Fermi level, and so lies several eV lower, so it's the distances between the lines here, the substrate's included, that compare with one. A shift is this line less the other, so that a positive one is a higher binding energy. Its initial-state part is the change in the depth of the shell's Kohn–Sham level without a hole, and its final-state part is the rest, which is negative where the hole is better screened. Satellites, multiplets and vibrations are left out.", "method": "Plane-wave PAW DFT in VASP 6.6.1, in r²SCAN, HSE06 and PBEsol, all on that one structure, with a cutoff of 450 eV, real-space projectors, Gaussian smearing of 0.05 eV, the Γ point, and the Coulomb kernel cut off across the vacuum. The PAW files are Ga_d, N_GW, H, Si_GW and C. Each energy is the difference of two self-consistent total energies, with and without the hole (ΔSCF). The hole is spherical and has no spin, and the rest of the core is frozen. The runs have no spin. The electron leaves the slab. Our own classical correction turns the thin slab, with a hole in every cell, into a thick solid with one hole. It treats the hole as a charge in a layered dielectric (after Komsa and Pasquarello, Phys. Rev. Lett. 110, 095505, 2013), whose permittivity is the slab's own answer to a field in r²SCAN. With a hole the bands' fillings are held, with few or no empty bands, so VASP's warnings of too few bands and of their order are expected. The energy is minimised until a step gains under 3 meV, or for at most 16 steps (twice, if those still gain over 30), in PBEsol from the ground state's orbitals, and then in each other functional from the last one's. That aims at the state which grows out of the ground state, though where the hole pulls an empty level down, electrons can drift into it. Charges are Bader's, from critic2, and count the hole's own. They're only a rough guide to a shift, since a hole makes its atom's basin swell, and the border between two atoms of one element moves easily. So a species' gain of Bader electrons overstates what the hole draws from the slab, most of all where its atom is bonded to the surface. A bond here is a distance within about 0.4 Å of the sum of two covalent radii. For H that is 0.3 Å, so a line's fragment may be named without an H that bridges to the surface.", "scale": "The calculation gives only differences, so each functional is made to match one measured line of each element, which no shift depends on: Si 2p3/2 at 107.1 eV in SiH4 gas (our estimate from the 107.3 eV that Ozaki et al., 2016 give for Si 2p, which we take for the doublet's centre); C 1s at 290.84 eV in CH4 gas (as given by Wang and Chong, 2025); N 1s at 405.52 eV in NH3 gas (as given by Jana and Herbert, 2023); Ga 2p3/2 at 1116.4 eV from the Fermi level in gallium (as given by the X-Ray Data Booklet), with HSE06 made to match r²SCAN on GaMe3 gas instead. ", "known_errors": "Our lab check was on OH, water and small molecules on oxides, half of them on TiO₂. r²SCAN missed 14 measured shifts between two lines of one element in one sample by 0.30 eV on average, or 11% of their mean size (HSE06 by 0.31 eV and PBEsol by 0.29 eV), and by 1.1 at most, and had the right sign in 14 of the 14 of 0.2 eV or more. It missed 4 distances between lines of unlike elements by 0.34 eV on average, or 0.16% (HSE06 by 0.26 eV and PBEsol by 0.53 eV), and by 0.5 at most. That met our own marks. It had no case like this one, with such a species on this sort of substrate, so these values' errors may be larger. The scale of Ga is set in a metallic crystal, and carries over to other materials less well. On such scales r²SCAN's binding energies of gases were off from measurements by -0.1 to +0.1 eV for Sn, -1.2 to -0.3 eV for Ti, -1.1 to -0.3 eV for Cr, +0.3 to +0.4 eV for Fe and +0.2 to +0.9 eV for Co (at most 0.3%), and no other element was tested. A distance between such a line and another element's has that error too, and shifts between like compounds should be surer. On the molecules by which we chose the PAW files, r²SCAN's shifts differed on average from those of all-electron PySCF, whose whole core relaxes, by 0.18 eV for Si (7%; 6 molecules; 0.11 eV in the final-state part alone), 0.05 eV for C (1%; 10 molecules; 0.03 eV in the final-state part alone), 0.04 eV for N (1%; 8 molecules; 0.02 eV in the final-state part alone) and 0.04 eV for Ga (2%; 4 molecules; 0.29 eV in the final-state part alone). In tests on a few insulators and semiconductors, a line moved by 0.03 eV on average and 0.16 at most with the holes twice as far apart, at the same coverage (21 holes, in PBEsol); by 0.03 eV on average and 0.10 at most with a thicker slab (9 holes, in PBEsol); by 0.01 eV on average and 0.08 at most with a finer k-mesh (15 holes, in PBEsol); by 0.03 eV on average and 0.13 at most with a cutoff of 600 eV and exact projectors (9 holes, in r²SCAN). Between our thin slabs of one compound, the distance of the substrate's own lines from each other varies by up to about 0.4 eV (0.7 in SrTiO₃). No shift of a surface species from a free molecule was checked against measurements, and such a one also has the error of the face's vacuum level. The lines are for this coverage, and include the field of the species in the other cells. In three PBEsol tests outside metals, a quarter of the coverage moved a line by 0.14 to 0.37 eV, or 14 to 27% of the species' change to the vacuum level. A line also depends on its structure: bonds 0.02 Å shorter moved one molecule's Hf 4f by 0.22 eV.", "substrate": {"about": "Its own lines are of a hole on one atom near the clean slab's middle, which is only 6 Å under its outermost atoms, moved by their initial-state shifts to the mean of that element's atoms there.", "binding_energy_eV": {"Ga 2p3/2": {"r²SCAN": 1121.02, "HSE06": 1121.1, "PBEsol": 1120.82}, "N 1s": {"r²SCAN": 401.07, "HSE06": 401.18, "PBEsol": 401.23}}, "electronic_permittivity_in_the_slab's_middle_in_r²SCAN": 5.3, "change_of_the_vacuum_level_from_the_clean_face's_in_r²SCAN_eV": 0.1}, "lines": [{"line": "Si 2p3/2", "atom": "Si1", "which_is": "Si in C3H9Si, bonded to 3 C, and to N of the surface", "atoms_like_it_with_itself": 1, "bond_lengths_ang": {"C": [1.87, 1.87, 1.89], "surface N": [1.74]}, "height_over_the_clean_face's_outermost_heavy_atom_ang": 1.6, "binding_energy_eV": {"r²SCAN": 104.61, "HSE06": 104.67, "PBEsol": 104.57}, "shifts": [{"from": "free SiMe3(NMe2)'s Si bonded to N and 3 C", "eV": {"r²SCAN": -1.24, "HSE06": -1.21, "PBEsol": -1.29}, "initial-state_part_in_r²SCAN_eV": -0.12, "final-state_part_in_r²SCAN_eV": -1.12}], "in_r²SCAN": {"bader_charge_without_and_with_the_hole_e": [2.86, 2.13], "species'_gain_of_bader_electrons_with_the_hole": 0.33, "correction_for_the_hole's_images_already_included_eV": 4.13}}, {"line": "C 1s", "atom": "C2", "which_is": "C in C3H9Si, bonded to 3 H and Si", "atoms_like_it_with_itself": 3, "bond_lengths_ang": {"H": [1.09, 1.09, 1.09], "Si": [1.89]}, "height_over_the_clean_face's_outermost_heavy_atom_ang": 1.9, "binding_energy_eV": {"r²SCAN": 288.26, "HSE06": 288.33, "PBEsol": 288.26}, "shifts": [{"from": "free SiMe3(NMe2)'s C bonded to 3 H and Si", "eV": {"r²SCAN": -1.41, "HSE06": -1.37, "PBEsol": -1.48}, "initial-state_part_in_r²SCAN_eV": -0.18, "final-state_part_in_r²SCAN_eV": -1.23}], "in_r²SCAN": {"bader_charge_without_and_with_the_hole_e": [-0.69, -1.38], "species'_gain_of_bader_electrons_with_the_hole": 0.12, "correction_for_the_hole's_images_already_included_eV": 4.15}}, {"line": "N 1s", "atom": "N3", "which_is": "surface N bonded to H and Ga, and to Si of the species", "atoms_like_it_with_itself": 1, "bond_lengths_ang": {"H": [1.02], "Ga": [1.89], "species Si": [1.74]}, "hydrogen_bonds": ["accepted from N, 2.34 Å from the H", "donated to N, 2.39 Å from the H"], "height_over_the_clean_face's_outermost_heavy_atom_ang": 0.1, "binding_energy_eV": {"r²SCAN": 401.3, "HSE06": 401.36, "PBEsol": 401.38}, "shifts": [{"from": "the substrate's own line", "eV": {"r²SCAN": 0.23, "HSE06": 0.18, "PBEsol": 0.15}, "initial-state_part_in_r²SCAN_eV": -0.73, "final-state_part_in_r²SCAN_eV": 0.96}], "in_r²SCAN": {"bader_charge_without_and_with_the_hole_e": [-1.76, -1.45], "correction_for_the_hole's_images_already_included_eV": 3.85}}], "agreement_of_the_functionals": {"shifts_whose_sign_they_agree_on": 3, "shifts_whose_sign_they_disagree_on": 0, "their_mean_span": "0.09 eV, or 9% of the shifts' mean size"}, "clean_face's_top_atoms'_binding_energies_in_r²SCAN_eV": ["N bonded to 2 H and Ga, 0.0 Å deep: 401.96", "N bonded to H and 3 Ga, 1.8 Å deep: 401.97", "N bonded to 4 Ga, 2.7 Å deep: 401.12"], "structure": {"about": "In Å, with z along the outward normal. The atoms with lines are numbered, and the rest of the species and the slab's nearest atoms follow.", "cell_ang": [[10.845, 0.0, 0.0], [-4.937, 9.095, 0.0], [0.0, 0.0, 28.0]], "atoms": ["Si1 0.00 0.00 0.00", "C2 -1.84 0.27 0.30", "N3 0.38 -0.84 -1.47", "C 0.80 1.69 0.04", "H 0.81 2.18 -0.94", "H 0.24 2.35 0.71", "H 1.83 1.65 0.40", "H -1.96 0.99 1.12", "H -2.37 -0.63 0.60", "H -2.36 0.70 -0.56", "C 0.64 -1.03 1.43", "H 0.19 -2.03 1.42", "H 0.40 -0.57 2.39", "H 1.72 -1.15 1.37", "H 0.02 -1.79 -1.40", "Ga 0.23 -0.31 -3.28", "H -2.11 -1.96 -0.86", "H -7.32 1.15 -0.88", "H 1.97 3.28 -2.47", "H -0.87 1.79 -2.48", "H -3.63 0.23 -2.47", "H 0.18 4.40 -1.30", "H -8.25 -0.10 -1.31", "H -2.66 2.92 -1.30", "H 1.65 -2.82 -2.46", "N -7.44 0.45 -1.60", "N -4.68 2.06 -1.57", "N 2.14 2.90 -3.41", "N 0.88 5.09 -1.56", "N -2.21 -2.63 -1.61", "N -0.67 1.41 -3.41", "N -1.92 3.57 -1.57", "H -5.33 1.31 -1.32", "N -0.84 -1.61 -4.26", "N -3.45 -0.14 -3.41", "H -4.77 2.76 -0.84", "N 1.93 -0.10 -4.25", "H -1.88 4.28 -0.85"]}, "run_times": ["the ground state of a slab in VASP, in PBEsol and then r²SCAN and then HSE06, with its answer to a field (156 atoms): 2,830 s on 16 vCPUs (AMD EPYC).", "a core hole of a slab in VASP, in PBEsol and then r²SCAN and then HSE06, 3 runs (156 atoms): 1,553 to 1,983 s each on 16 vCPUs (AMD EPYC)."]}